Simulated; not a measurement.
{"formula": "Y2PtGa", "space_group": "P2_1/m", "property": "relaxed structure and formation energy", "method": {"name": "r²SCAN", "program": "dft", "known_error": "On alloys and other crystals with few anions or none in our tests, it missed measured formation enthalpies by 0.05 eV per atom and volumes by 1.5% on average. Its competing phases and elements may have used one too. Put on one zero, their energies agreed within 0.13 meV per atom in nine of ten, but about one magnetic run in fifty ended in another state."}, "notes": ["A learned potential took the relaxation's first steps, and DFT finished it. No distortion of lower symmetry was looked for, except any that an order of spins or orbitals brings, so the crystal may be unstable against one.", "The values with spin–orbit coupling rest on a further run, with no atom moved. All the others leave it out.", "The hull is built from a list of measured and predicted phases of these elements, in the same method. Most of those were relaxed by a learned potential and then loosely by DFT, which in a few left the potential's cell as it was.", "In our tests the cohesive energies of 22 transition metals missed by 0.4 eV per atom on average, and a compound carries its elements' errors in proportion.", "The states at the Fermi level are averaged over about 0.1 eV.", "A label such as Y1 counts that element's sites, in the structure's order.", "The formation energy is relative to hcp Y (ferromagnetic in r²SCAN, unlike the real metal; the moments lower that metal by about 40 meV per Y atom), fcc Pt and α-Ga."], "structure": {"cell": {"a": 5.883, "b": 4.401, "c": 7.64, "beta": 111.98}, "sites": [["Y", "2e", 0.1793, 0.25, 0.4132], ["Y", "2e", 0.7273, 0.25, 0.9339], ["Pt", "2e", 0.1522, 0.25, 0.7904], ["Ga", "2e", 0.6172, 0.25, 0.2927]], "relaxed_in": "r²SCAN", "before_relaxation": {"source": "a calculated one from the Alexandria database", "space_group": "P2_1/m", "cell": {"a": 5.915, "b": 4.403, "c": 7.658, "beta": 111.35}, "sites": [["Y", "2e", 0.1785, 0.25, 0.4119], ["Y", "2e", 0.7285, 0.25, 0.9327], ["Pt", "2e", 0.1522, 0.25, 0.7908], ["Ga", "2e", 0.6164, 0.25, 0.2945]]}}, "values": {"formation_energy_eV_per_atom": -1.03, "energy_above_hull_meV_per_atom": 28, "cohesive_energy_eV_per_atom": 5.22, "band_gap_eV": 0.0, "states_at_fermi_level_per_eV_per_atom": 0.7, "unenhanced_sommerfeld_coefficient_mJ_per_K2_per_mol_of_atoms": 1.66, "density_g_per_cm3": 8.01, "volume_Å3_per_atom": 22.93, "magnetic_order": "none", "formation_energy_with_spin_orbit_eV_per_atom": -1.024, "band_gap_with_spin_orbit_eV": 0.0, "states_at_fermi_level_with_spin_orbit_per_eV_per_atom": 0.7, "dimensions_of_bonding": 3, "is_polar": false, "nearest_neighbours_Å": {"Pt–Ga": 2.78, "Y–Pt": 2.94}, "neighbours": {"Y1": "3 Pt (1 at 2.94 and 2 at 2.97 Å), 4 Ga (1 at 3.04, 2 at 3.05 and 1 at 3.08 Å) and 5 Y (3 at 3.63 and 2 at 3.64 Å)", "Y2": "4 Pt (2 at 2.94, 1 at 3.08 and 1 at 3.14 Å), 3 Ga (1 at 3.04 and 2 at 3.05 Å) and 5 Y (1 at 3.63, 2 at 3.64 and 2 at 3.71 Å)", "Pt": "2 Ga at 2.78 Å and 7 Y at 2.94 to 3.14 Å", "Ga": "2 Pt at 2.78 Å and 7 Y (2 at 3.04, 4 at 3.05 and 1 at 3.08 Å)"}, "lowest_mixture_of_other_formulas": [{"formula": "YGa", "space_group": "Cmcm", "share_of_atoms": 0.5, "formation_energy_eV_per_atom": -0.764, "structure_is_from": "the Materials Project"}, {"formula": "YPt", "space_group": "Pnma", "share_of_atoms": 0.5, "formation_energy_eV_per_atom": -1.351, "structure_is_from": "the Materials Project"}], "energy_above_that_mixture_meV_per_atom": 28}, "notes_on_the_results": {"notes": ["Learned potentials relaxed some other structures of this formula and put them higher, and DFT didn't calculate them. The nearest is in space group Fm-3m, and is estimated to lie about 100 meV per atom higher.", "The relaxed crystal is itself among the listed phases, one from Alexandria.", "No lower state came from starting with parallel or opposed spins."]}, "run_times": {"relaxation_and_ground_state": ["The learned potential PET-MAD, first guess at the structure, which DFT may not use (8 atoms): 21 s on 4 vCPUs (AMD EPYC).", "r²SCAN single point, 5 runs (8 atoms): from 12 s (200 k-points, light settings) to 18 s (48 k-points, spin-polarised) on 4 vCPUs (AMD EPYC), summing to 67 s.", "r²SCAN single point, 9 runs: from 9 s (8 atoms, 200 k-points, spin-polarised, light settings) to 20 s (16 atoms, 105 k-points, spin-polarised, light settings) on 16 vCPUs (AMD EPYC), summing to 1.9 min.", "r²SCAN relaxation, 2 runs (8 atoms): 12 s (210 k-points, 6 steps) and 21 s (490 k-points, 5 steps) on 16 vCPUs (AMD EPYC).", "r²SCAN single point with band energies (8 atoms, 240 k-points, bands at 358 k-points): 15 s on 16 vCPUs (AMD EPYC).", "r²SCAN single point with density of states (8 atoms, 96 k-points, 768-point k-mesh for the density of states): 9 s on 16 vCPUs (AMD EPYC).", "r²SCAN+SOC single point with density of states (8 atoms, 96 k-points, 768-point k-mesh for the density of states): 37 s on 16 vCPUs (AMD EPYC).", "Together these used 62 vCPU-minutes."]}}